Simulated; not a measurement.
{"formula": "NaCd2PuO6", "space_group": "R3", "property": "effective masses", "method": {"name": "r²SCAN without spin–orbit coupling or phonons, as the bare bands' conductivity masses, averaged over each edge's carriers at 300 K", "program": "The DFT code and BoltzTraP2 26.3.1", "known_error": "We have no test on magnets or on bands as narrow as its electrons', whose masses depend strongly on the functional, and whose real carriers often hop as small polarons."}, "notes": ["A carrier's mass is the harmonic mean over directions.", "The distance to the next band is the least at one k-point, among the states within 0.1 eV of the edge.", "A density-of-states mass is that of one band with both spins which would hold as many carriers.", "The moments are held in their order, which a real crystal may have lost at 300 K. Another order, even of nearly the same energy, can halve or double a heavy mass.", "Values are capped at 50 mₑ. A heavier mass is only rough, and the interpolation's noise can make it far too light.", "In reality an actinide's 5f bands are much changed by spin–orbit coupling and by correlation, which are left out, so the figures for any edge that is made of them are only a rough guide.", "Coordinates of k are in the reciprocal axes of the conventional cell.", "The remaining notes are on the crystal's structure and ground state.", "A partly filled 5f shell has several states in r²SCAN, and a calculation can end in one that is up to 0.1 eV per atom above the lowest, with another gap and another ranking of the magnetic orders.", "r²SCAN puts the filled 5f levels of plutonium too high and the empty ones too low, so the real gap may be much wider than r²SCAN's, as it was by 1.5 to 2 eV in our tests of three dioxides.", "With spin–orbit coupling a gap in r²SCAN is usually too narrow, so it needn't be nearer the real one than the gap without.", "r²SCAN can choose the wrong magnetic order, or give one to a crystal that really has none."], "caution": "Some of these results are doubtful; see the notes after them.", "structure": {"cell": {"a": 5.64, "c": 14.979}, "sites": [["Na", "3a", 0, 0, 0], ["Cd", "3a", 0, 0, 0.2109], ["Cd", "3a", 0, 0, 0.7219], ["Pu", "3a", 0, 0, 0.5111], ["O", "9b", 0.0121, 0.727, 0.5936], ["O", "9b", 0.0463, 0.3518, 0.1053]], "relaxed_in": "r²SCAN", "starting_structure": "a calculated one from the Alexandria database"}, "values": {"electron_mass_mₑ": 4.6, "electron_masses_by_direction_mₑ": {"in the ab plane": 3.1, "along c": "over 50"}, "electron_density_of_states_mass_mₑ": 4.1, "effective_density_of_conduction_states_at_300_K_per_cm3": 2.1e+20, "conduction_bottom_at": "zone-boundary point k = (0, 0, 1.5)", "distance_to_the_next_conduction_band_of_its_spin_eV": 0.17, "distance_to_the_conduction_bottom_of_the_other_spin_eV": 0.19, "hole_mass_mₑ": 2.3, "hole_masses_by_direction_mₑ": {"in the ab plane": 2.3, "along c": 2.2}, "hole_density_of_states_mass_mₑ": 3.4, "effective_density_of_valence_states_at_300_K_per_cm3": 1.6e+20, "valence_top_at": "zone-boundary point k = (0.5, 0, 0.5)", "distance_to_the_next_valence_band_of_its_spin_eV": 0.21, "distance_to_the_valence_top_of_the_other_spin_eV": 0.07}, "ground_state": {"method": "r²SCAN", "program": "dft", "energy_above_hull_meV_per_atom": 67, "magnetic_order": "ferromagnetic", "kind_of_order_is_decided_in_this_method": false}, "notes_on_the_results": {"notes": ["Electrons, whose edge lies at the zone-boundary point k = (0, 0, 1.5): 3.13 mₑ in the ab plane and 56 along c, with a harmonic mean of 4.56. Their density-of-states mass, that of one band with both spins which would hold as many carriers as all their valleys do, is 4.08 mₑ. At the edge's own wavevector, the next band of its spin lies 0.31 eV higher. Among the states within 0.1 eV of the edge, that vertical distance falls to about 0.17 eV. The other spin's edge lies about 0.19 eV higher.", "The gap of these bands, 1.70 eV, is well under HSE06's, 2.85, so their edges may be other states than the real ones, or have other shapes.", "The remaining notes are on the crystal's structure and ground state.", "The ground state's moments on plutonium are the spins alone, without the orbital moments that spin–orbit coupling brings. The real moments on plutonium, and their order, may be quite different, or they may vanish.", "The magnetic order is undecided, since the lowest states are too close to rank with confidence."]}, "run_times": {"this_property": ["r²SCAN single point with band energies, 5 runs (10 atoms, 392 k-points, spin-polarised): from 42 s (bands at 74 k-points) to 1.8 min (bands at 320 k-points) on 16 vCPUs (Intel Xeon), summing to 5.8 min.", "BoltzTraP2, band interpolation and Boltzmann transport (10 atoms, 12 bands, 596 irreducible k-points): 11 s on 4 vCPUs (AMD EPYC).", "Together these used 94 vCPU-minutes."]}}